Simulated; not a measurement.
{"formula": "Cs3Te2S", "space_group": "P-62m", "property": "Bader charges", "method": {"name": "r²SCAN+rVV10, with Bader's analysis of the density", "program": "our DFT code", "known_error": "In our tests on over 100 crystals, our DFT code's and VASP's mean charges of an element differed by 0.01 e in the median, and by about 0.3 e at most, in perchlorates, where our DFT code's match a calculation with all the electrons."}, "notes": ["A Bader charge is not an oxidation state: in a salt it's usually smaller, and in an alloy it also counts how the atoms share the space.", "Our own script averages the atoms' charges, and gives any maximum of the density on a bond between two like atoms of a non-metal or metalloid to those atoms.", "The values leave out spin–orbit coupling.", "The remaining notes are on the crystal's structure and ground state.", "Without spin–orbit coupling, a narrow gap in r²SCAN+rVV10 of a compound of Sb, Te, Hg or Tl can be too wide as well as too narrow.", "With spin–orbit coupling a gap in r²SCAN+rVV10 is usually too narrow, so it needn't be nearer the real one than the gap without."], "values": {"mean_charges_e": {"Cs": 0.77, "Te": -0.76, "S": -0.79}, "mean_basin_volumes_Å3": {"Cs": 41.6, "Te": 53.7, "S": 36.1}}, "structure": {"cell": {"a": 9.977, "c": 6.621}, "sites": [["Cs", "3f", 0.2862, 0, 0], ["Cs", "3g", 0.6699, 0, 0.5], ["Te", "4h", "1/3", "2/3", 0.2105], ["S", "2e", 0, 0, 0.3395]], "relaxed_in": "r²SCAN+rVV10", "starting_structure": "a calculated one, made by putting other elements into a structure from the Materials Project or the Crystallography Open Database and relaxing it with the learned potential PET-OMat"}, "ground_state": {"method": "r²SCAN+rVV10", "program": "our DFT code", "energy_above_hull_meV_per_atom": 41, "magnetic_order": "none"}, "notes_on_the_results": {"notes": ["The basins leave out 6% of the cell, where the density is under 0.001 electrons per bohr³."]}, "run_times": {"this_property": ["Our DFT code, r²SCAN+rVV10 single point with Bader charges (12 atoms, 96 k-points): 48 s on 4 vCPUs (Intel Xeon)."]}}